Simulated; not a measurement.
{"material": "rutile TiO₂, as a (111) film at −0.5% biaxial strain", "wanted": "its permittivity, soft modes and gap, as a capacitor's dielectric", "series": ["rutile TiO₂, as a (hkl) film at −0.5% biaxial strain: the film's plane changes", "rutile TiO₂, as a (111) film under biaxial strain: the strain changes"], "method": "Plane-wave PAW DFT in VASP 6.6.1 (a patched build, r10), at 0 K and without spin, in a neutral periodic cell, Ti₈O₁₆. It has a cutoff of 600 eV, mostly the GW potentials, a correction for Pulay stress, and 16 k-points, moved a quarter of a step off Γ. The learned potential PET-MAD searched for distortions from 33 shaken starts, and PBEsol relaxed its lowest minimum. Each functional relaxed the atoms and the lattice itself, and went on downhill wherever a vibration at Γ was unstable, alone or with a strain, whose stiffness was taken from the learned potential. So only distortions with this cell's period were tried. The film is a bulk cell with no surfaces, which can stretch and shear out of its plane. Its strain is counted from the stress-free cell's lattice in the same functional, made tetragonal at its own volume, and is positive in tension. Force constants are by central differences: along all 69 directions in PBEsol, and along the soft and polar ones (13 in r²SCAN+rVV10 and 13 in the LDA) in the others, with PBEsol's between the rest. Optical permittivities and Born charges are by perturbation theory, which VASP doesn't have for meta-GGAs. So each permittivity that is labelled r²SCAN+rVV10 has that functional's structure and forces, but PBEsol's optical part and Born charges on that structure. For fields of 1 MV/cm, the atoms are relaxed at fixed strain under the field's forces on their zero-field Born charges, with the symmetry that the field leaves. Gaps are on a finer mesh through Γ. A hybrid's is for the r²SCAN+rVV10 structure, as PBEsol's gap there plus the hybrid's change from it on a coarse mesh. The dielectric-dependent hybrid is PBE0 with its share of exact exchange set to 1 over PBEsol's mean optical permittivity there.", "definitions": "Permittivities are relative and at fixed strain, for one domain with classical ions at 0 K, and have no part from moving walls, hopping defects or carriers. a, b and c are the conventional axes of the ideal rutile structure, as this cell deforms them. Where it shears them, values along a, b and c are along the three perpendicular directions that lie nearest to them. A mean is a third of the trace. A numerical range is for every force constant being 0.1 eV/Å² stiffer or softer, and a permittivity is given as over a value where a direction that carries a dipole is too flat to resolve. The permittivity between two fields is the change in electric displacement over the change in field, each applied to the relaxed cell. An axis's soft mode is the lowest transverse vibration that gives at least a tenth of the ions' permittivity along it, or else the one that gives most. Where several give about a tenth, a slight change in the forces can change which that is. Even with no strain, a film's plane can split equal vibrations, and so their share. A negative frequency is an imaginary one. A polar distortion is one that allows a polarisation which the ions on their ideal sites wouldn't, and may be only a dopant's off-centring. Shifts are from the nearest ideal sites, less the anions' mean shift. Their polarisation has no part from the electrons, and includes that of the atoms that move around a dopant or vacancy, which isn't ferroelectricity. Space groups hold within 0.012 Å, and coordinations are Hoppe's effective ones. A cell's framework is the bonds of the cations on Ti's sites, up to 1.3 times each one's mean length. The cell counts as its phase while it keeps most of the ideal framework's bonds, gains few others, and keeps roughly its shape, so it may be tilted, distorted, or rebuilt around a dopant.", "known_errors": ["Against measurements, where the first method is judged by marks that were set beforehand. In these checks alone, a cell with any polar distortion counts as having a 1/ε of 0, since none of the measured crystals is ferroelectric.", "1/ε of rutile, anatase, SnO₂ and GeO₂ at room temperature, in r²SCAN+rVV10, PBEsol and the LDA: 7 values are off by a mean 27%, 31% and 21%, or with signs −23%, −31% and −19% (mark 20%). That misses.", "1/ε of rutile, titanates and BaZrO₃ under 50 K, in r²SCAN+rVV10, PBEsol and the LDA: 6 values are off by a mean 32%, 49% and 31%, or with signs −27%, −49% and −2.7% (mark 20%). That misses.", "1/ε between undoped oxides or their axes, in r²SCAN+rVV10, PBEsol and the LDA: 20 changes are off by 23%, 24% and 26% of their mean size (mark 50%); the sign is right in 20, 20 and 20 of 20 (mark 80%). That passes. Scored again afterwards, with each polar cell's own permittivity: 20 changes are off by 24%, 26% and 26% of their mean size; the sign is right in 20, 19 and 20 of 20.", "Anatase's soft mode under strain, with no measurement on strained rutile, in r²SCAN+rVV10, PBEsol and the LDA: 3 changes are off by 113%, 121% and 62% of their mean size (mark 50%); the sign is right in 3, 3 and 3 of 3 (mark 100%). That misses.", "SrTiO₃'s permittivity between ±1 MV/cm at room temperature, from a fit that is probably extrapolated, and which of two directions in rutile a field lowers more, in r²SCAN+rVV10, PBEsol and the LDA: 1 value is off by 39%, 54% and 17%, or with signs 39%, 54% and 17% (mark 30%); the sign is right in 1, 1 and 1 of 1 (mark 100%). That misses.", "Undoped oxides' soft modes at room temperature, in r²SCAN+rVV10, PBEsol and the LDA: 11 values are off by a mean 17%, 27% and 15%, or with signs −14%, −27% and −9% (mark 15%). That misses.", "Lattice constants from rutile to RuO₂, IrO₂ and SnO₂, in r²SCAN+rVV10, PBEsol and the LDA: 6 changes are off by 10%, 17% and 16% of their mean size (mark 20%); the sign is right in 6, 6 and 6 of 6 (mark 100%). That passes.", "Undoped oxides' lattice constants at room temperature, in r²SCAN+rVV10, PBEsol and the LDA: 12 values are off by a mean 0.2%, 0.3% and 1.2%, or with signs −0.2%, −0.3% and −1.2% (mark 0.5%). That passes.", "Undoped oxides' optical permittivity, which for the first method is PBEsol's on its structure, in r²SCAN+rVV10, PBEsol and the LDA: 7 values are off by a mean 15%, 16% and 15%, or with signs 15%, 16% and 15% (mark 10%). That misses.", "Undoped oxides' gaps, mostly optical ones, in HSE06, the dielectric-dependent hybrid, r²SCAN+rVV10, PBEsol and the LDA: 18 values are off by a mean 8%, 6%, 29%, 42% and 40%, or with signs −2.6%, 3.0%, −29%, −42% and −40% (mark 10%); 11 changes are off by 38%, 20%, 38%, 48% and 43% of their mean size (mark 50%); the sign is right in 10, 11, 10, 9 and 10 of 11 (mark 80%). That passes.", "Undoped rutile TiO₂ is much too soft here. Its permittivity in r²SCAN+rVV10 is about 270 along a and 440 along c, against a measured 90 and 167 at room temperature, and 115 and 251 at 4 K (Samara and Peercy). So it probably turns polar too readily with strain or dopants. In PBEsol even the stress-free crystal distorts, by its vibration at (½, ½, ¼), which the real one doesn't.", "A ferroelectric cell's permittivity is that of one frozen domain. So a dopant or strain that makes it more polar can lower it here, and yet raise it at room temperature, by bringing the Curie point nearer. No such permittivity has a check against measurements.", "A finer k-mesh moved a soft mode's force constant by up to 0.1 eV/Å² in rutile, anatase and SrTiO₃, which is about 3% of a permittivity of 100, and 30% of one of 1,000. Equivalent axes can differ by as much. Four cases were repeated whole on finer meshes, which moved their gaps by under 1%.", "In the first 63 repeats in Quantum ESPRESSO, with other potentials, PBEsol's 1/ε differed by a median 3%. Soft crystals differed more: KTaO₃'s permittivity was about 330 here and 2,500 there, and BaO's 109 and 75.", "The learned potential slightly favours polar forms. Of the first 135 cells that were searched again from another seed, two ended lower, by 1 and 4 meV per formula unit. "], "doubts": ["Some of these results are doubtful; see the notes after them."], "static_permittivity_normal_to_the_film": {"r²SCAN+rVV10": 356, "LDA": 268}, "static_permittivity_along_a_b_c": {"r²SCAN+rVV10": [230, 230, 352], "LDA": [176, 176, 281]}, "mean_static_permittivity": {"r²SCAN+rVV10": 270, "LDA": 211}, "principal_static_permittivities": {"r²SCAN+rVV10": [190, 252, 369], "LDA": [153, 193, 287]}, "optical_permittivity_along_a_b_c": {"LDA": [7.47, 7.47, 8.84]}, "normal to the film": {"static_permittivity's_numerical_range": {"r²SCAN+rVV10": [330, 387], "LDA": [253, 284]}, "permittivity_between_fields_of_±1_MV_per_cm": {"r²SCAN+rVV10": 250, "LDA": 216}, "polarisation_gained_in_each_field_uC_per_cm2": {"r²SCAN+rVV10": [22.02, 22.02], "LDA": [19.06, 19.06]}, "energy_stored_in_each_field_J_per_cm3": {"r²SCAN+rVV10": [9.45, 9.45], "LDA": [8.54, 8.54]}}, "soft_mode_along_a_b_c_per_cm": {"r²SCAN+rVV10": [110, 110, 87], "LDA": [127, 127, 127]}, "its_share_of_the_ions'_permittivity": {"r²SCAN+rVV10": [0.43, 0.43, 0.1], "LDA": [0.44, 0.44, 0.2]}, "gap_eV": {"r²SCAN+rVV10": 2.21, "LDA": 1.84, "HSE06": 3.41, "dielectric-dependent hybrid": 3.01}, "dielectric-dependent_hybrid's_share_of_exact_exchange": 0.127, "space_group": {"r²SCAN+rVV10": "C2/m", "PBEsol": "C2/m", "LDA": "C2/m"}, "a_b_c_A": {"r²SCAN+rVV10": [4.567, 4.567, 2.952], "LDA": [4.535, 4.535, 2.921]}, "angles_deg": {"r²SCAN+rVV10": [89.7, 89.7, 89.8], "LDA": [89.7, 89.7, 89.8]}, "volume_per_formula_unit_A3": {"r²SCAN+rVV10": 30.79, "LDA": 30.04}, "mean_polar_shift_of_Ti_along_a_b_c_A": {"r²SCAN+rVV10": [0.0, 0.0, 0.0], "LDA": [0.0, 0.0, 0.0]}, "as_a_film": {"normal_along_a_b_c": [0.48, 0.48, 0.74], "mean_stress_in_the_plane_GPa": {"r²SCAN+rVV10": -2.3, "LDA": -2.3}, "energy_over_the_stress-free_cell_meV_per_formula_unit": {"r²SCAN+rVV10": 2.1, "LDA": 1.9}}, "what_explains_them_in_r²SCAN+rVV10": {"by_element": {"Ti": {"mean_bond_A": 1.951, "shortest_bond_A": 1.941, "coordination": 6.0, "largest_shift_A": 0.0}, "O": {"largest_shift_A": 0.01}}, "framework's_bonds": {"ideal": 48, "lost": 0, "new": 0}, "valence_edge": {"over_the_mean_potential_at_the_oxygen_cores_eV": 122.8, "elements'_shares": {"O": 0.97}}, "conduction_edge": {"over_the_mean_potential_at_the_oxygen_cores_eV": 125.01, "elements'_shares": {"Ti": 0.97}}}, "changes": {"from": "rutile TiO₂, as a (111) film at 0% biaxial strain", "1000 over the static permittivity normal to the film": {"r²SCAN+rVV10": 0.0, "LDA": 0.0, "methods_agree_on_the_sign": "too close to tell"}, "1000 over the mean static permittivity": {"r²SCAN+rVV10": 0.6, "LDA": 0.6, "methods_agree_on_the_sign": "too close to tell"}, "the permittivity between fields of ±1 MV/cm normal to the film": {"r²SCAN+rVV10": -4.0, "LDA": -4.0, "methods_agree_on_the_sign": "too close to tell"}, "the gap, in eV": {"r²SCAN+rVV10": 0.0, "LDA": 0.0, "HSE06": 0.01, "dielectric-dependent hybrid": 0.01, "methods_agree_on_the_sign": "too close to tell"}}, "r²SCAN+rVV10_structure": {"cell_A": [[4.573, 4.573, 0.033], [4.561, -4.561, 0.0], [-4.579, -0.018, -5.921]], "fractional_positions": {"Ti": "0.3750 0.8750 0.7500; 0.1250 0.6250 0.2500; 0.8750 0.3750 0.7500; 0.2500 0.2500 0.5000; 0.6250 0.1250 0.2500; 0.0000 0.0000 0.0000; 0.7500 0.7500 0.5000; 0.5000 0.5000 0.0000", "O": "0.3750 0.1792 0.7500; 0.3750 0.5708 0.7500; 0.0537 0.7496 0.4992; 0.4463 0.7504 0.5008; 0.1250 0.3208 0.2500; 0.1250 0.9292 0.2500; 0.1963 0.5004 0.0008; 0.8750 0.0708 0.7500; 0.8750 0.6792 0.7500; 0.5537 0.2496 0.4992; 0.9463 0.2504 0.5008; 0.6250 0.4292 0.2500; 0.3037 0.9996 0.9992; 0.6963 0.0004 0.0008; 0.6250 0.8208 0.2500; 0.8037 0.4996 0.9992"}}, "notes_on_the_results": {"doubts": ["The functionals differ more than twofold on the static permittivity normal to the film.", "In PBEsol a vibration is so flat that the space group, and the directions of any tilts or polarisation, aren't settled."]}, "run_times": ["a search with the learned potential PET-MAD, 2 runs (24 atoms): 63 to 94 s each on 16 vCPUs (AMD EPYC, Intel Xeon).", "PBEsol relaxation in VASP, 7 runs (24 atoms): 326 to 577 s each on 16 vCPUs (AMD EPYC, Intel Xeon).", "PBEsol forces on displaced atoms in VASP, 14 runs (24 atoms): 512 to 1,465 s each on 16 vCPUs (AMD EPYC, Intel Xeon).", "r²SCAN+rVV10 relaxation in VASP, 2 runs (24 atoms): 1,157 to 1,492 s each on 16 vCPUs (AMD EPYC).", "PBEsol permittivity and Born charges by perturbation theory in VASP, 3 runs (24 atoms): 806 to 1,226 s each on 16 vCPUs (AMD EPYC, Intel Xeon).", "r²SCAN+rVV10 forces on displaced atoms in VASP, 5 runs (24 atoms): 652 to 789 s each on 16 vCPUs (AMD EPYC, Intel Xeon).", "r²SCAN+rVV10 relaxation under constant forces in VASP, 2 runs (24 atoms): 995 to 1,695 s each on 16 vCPUs (AMD EPYC).", "r²SCAN+rVV10 levels on a fine mesh in VASP (24 atoms): 466 s on 16 vCPUs (AMD EPYC).", "PBEsol relaxation under constant forces in VASP (24 atoms): 765 s on 16 vCPUs (AMD EPYC).", "PBEsol levels on a fine mesh in VASP, 3 runs (24 atoms): 232 to 323 s each on 16 vCPUs (AMD EPYC).", "LDA relaxation in VASP, 2 runs (24 atoms): 270 to 877 s each on 16 vCPUs (AMD EPYC, Intel Xeon).", "LDA forces on displaced atoms in VASP, 2 runs (24 atoms): 286 to 723 s each on 16 vCPUs (AMD EPYC, Intel Xeon).", "LDA permittivity and Born charges by perturbation theory in VASP (24 atoms): 931 s on 16 vCPUs (AMD EPYC).", "LDA relaxation under constant forces in VASP (24 atoms): 317 s on 16 vCPUs (AMD EPYC).", "LDA levels on a fine mesh in VASP (24 atoms): 269 s on 16 vCPUs (AMD EPYC).", "HSE06 single point in VASP, 2 runs (24 atoms): 488 to 667 s each on 32 vCPUs (AMD EPYC, Intel Xeon).", "dielectric-dependent hybrid single point in VASP (24 atoms): 400 s on 32 vCPUs (AMD EPYC)."]}